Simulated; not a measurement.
{"formula": "V2CoRh6", "space_group": "Fmmm", "property": "magnetic ground state among collinear orders", "method": {"name": "r²SCAN", "program": "dft", "known_error": "On metals of V to Ni other than oxides and halides in our tests, it told rightly whether a magnet has a net moment or is an antiferromagnet in 82 of 96, made strong magnets' net moments 14% too large on average, and gave moments to 13 of 22 that have no magnetic order. Its competing phases and elements may have used any of our builds. Put on one zero, their energies agreed within 0.13 meV per atom in nine of ten, but about one magnetic run in fifty ended in another state."}, "notes": ["The moments are spins alone, and a site's is that within a sphere whose radius is about 0.4 of its atom's shortest bond.", "A label such as Rh1 counts that element's sites, in the structure's order.", "Moments that are too large can reverse the polarisation's sign, as they do in iron.", "r²SCAN puts the magnetic metals Cr, Fe and Co too low in energy beside many of their compounds, so one that has been made can seem unstable, most of all where that element is among its competing phases.", "In our tests r²SCAN made most magnetic metals' net moments too large, a few by over half. A weak moment can be several times too large, and even a large one may not be real."], "caution": "Some of these results are doubtful; see the notes after them.", "structure": {"cell": {"a": 3.815, "b": 10.883, "c": 11.502}, "sites": [["V", "8i", 0, 0, 0.3464], ["Co", "4a", 0, 0, 0], ["Rh", "8h", 0, 0.3384, 0], ["Rh", "16m", 0, 0.1548, 0.1687]], "relaxed_in": "r²SCAN", "starting_structure": "a calculated one from the Alexandria database"}, "values": {"magnetic_order": "ferrimagnetic", "kind_of_order_is_decided_in_this_method": true, "net_moment_μB_per_formula_unit": 1.2, "magnetisation_T": 0.12, "site_moments_μB": {"V": -0.34, "Co": 1.61, "Rh1": 0.1, "Rh2": 0.07}, "spin_polarisation_at_fermi_level_percent": -1, "list_of_orders": [{"order": "parallel spins on Co with V opposed", "energy_meV_per_magnetic_atom": 0}, {"order": "spins opposed in none of the Co–Co pairs at 3.81 Å, half at 5.77 Å and none at 6.06 Å", "energy_meV_per_magnetic_atom": 23}, {"order": "spins opposed in none of the Co–Co pairs at 3.81 Å, all at 5.77 Å and all at 6.06 Å", "energy_meV_per_magnetic_atom": 32}, {"order": "spins opposed in all of the Co–Co pairs at 3.81 Å, half at 5.77 Å and half at 6.06 Å", "energy_meV_per_magnetic_atom": 39}]}, "ground_state": {"method": "r²SCAN", "program": "dft", "energy_above_hull_meV_per_atom": 89}, "notes_on_the_results": {"notes": ["By their coarse meshes of k-points, the list's energies can be several meV off.", "The polarisation is averaged over about 0.1 eV, and is negative since it favours the minority spin.", "This is the lowest state found from eight collinear starts. The list's distances and energies, per Co, are from rougher runs with fewer k-points, on the structure relaxed from parallel spins. With the two compared states relaxed and with the full k-points, the best other state of short period whose large spins aren't parallel (spins opposed in none of the pairs at 3.81 Å, all at 5.77 Å and all at 6.06 Å) lies 35 meV per Co higher. An order that turns over less often, as with two layers up and two down, or unevenly, as with one spin in four, lies closer to parallel spins, at +22 meV per Co with the full k-points, but isn't counted as the best other state. The list leaves out further states, from +41 up."]}}